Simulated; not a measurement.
{"formula": "Sr3Fe2GaO9", "space_group": "P-3m1", "property": "magnetic ordering temperature, exchange couplings and magnons", "method": {"name": "r²SCAN linear response, with a classical Monte Carlo", "program": "The DFT code and UppASD 6.0.2"}, "notes": ["The spins are turned slightly, with all the electrons free to relax, and the energy is mapped on E = −Σ J e·e over pairs of unit vectors, so a positive J favours parallel spins.", "The response leaves out the U with which the crystal was relaxed.", "The Curie–Weiss temperature is much rougher than an ordering temperature, and can have the wrong sign where couplings compete.", "A coupling's neighbours are the number of such pairs that an atom of its first site has, on average.", "An element's sites are numbered as they come in the structure.", "The remaining notes are on the crystal's structure and ground state.", "r²SCAN+U can choose the wrong magnetic order, or give one to a crystal that really has none."], "caution": "Some of these results are doubtful; see the notes after them.", "values": {"curie_temperature_K": 342, "mean_field_temperature_K": 488, "curie_weiss_temperature_K": 488, "model_keeps_the_order": true, "magnon_bandwidth_meV": 133, "spin_wave_stiffness_meV_Å2": 248, "exchange_stiffness_pJ_per_m": 4.1, "mean_spins_with_what_they_induce_μB": {"Fe": 3.5}, "chief_couplings": [{"pair": "Fe–Fe", "distance_Å": 3.87, "neighbours": 3, "J_meV": 31.9}, {"pair": "Fe–Fe", "distance_Å": 5.41, "neighbours": 3, "J_meV": 3.1}, {"pair": "Fe–Fe", "distance_Å": 5.44, "neighbours": 6, "J_meV": 0.6}, {"pair": "Fe–Fe", "distance_Å": 8.61, "neighbours": 6, "J_meV": 2.0}, {"pair": "Fe–Fe", "distance_Å": 8.61, "neighbours": 12, "J_meV": 0.5}]}, "structure": {"cell": {"a": 5.437, "c": 6.669}, "sites": [["Sr", "1a", 0, 0, 0], ["Sr", "2d", "1/3", "2/3", 0.3322], ["Fe", "2d", "1/3", "2/3", 0.8307], ["Ga", "1b", 0, 0, 0.5], ["O", "3e", 0.5, 0, 0], ["O", "6i", 0.1689, 0.8311, 0.6712]], "relaxed_in": "r²SCAN+U (U = 2.5 eV on Fe)", "starting_structure": "a calculated one from the Alexandria database"}, "ground_state": {"method": "r²SCAN+U", "program": "dft", "energy_above_hull_meV_per_atom": 40, "magnetic_order": "ferromagnetic"}, "notes_on_the_results": {"notes": ["An oxide or a halide without a gap is often a false metal, whose couplings can be far from the real crystal's.", "In this calculation it is a metal. The moment on O1 (0.11 μB) counts as induced, and not as a spin. Induced moments are by Hirshfeld's partitioning.", "All of one atom's couplings add up to: Fe +126 meV. The model fades them out between 12 and 24 Å, and each sum is of the faded ones, though the chief couplings are given whole.", "In the model this order is stable against every small turn, so no spiral, canting or other order lies lower.", "The magnons are from linear spin-wave theory without anisotropy. Their stiffness is the geometric mean of three principal values that run from 160 to 310 meV Å². The higher magnons would be broadened by the electrons' spin flips.", "The response is on a k-mesh of 486 points, with a smearing of 0.1 eV.", "A metal's distant couplings converge slowly. In our test on 142 metals of up to 16 atoms, by the force theorem, a k-mesh 1.5 times as fine, with the couplings faded out by 36 Å, changed the mean-field temperature by a median 1%. It changed those stiffnesses and magnon speeds that we would give as values by a median 3%, and one in ten by over 14%, and it reversed the order's stability against small turns in 9 of the metals.", "The remaining notes are on the crystal's structure and ground state.", "The crystal comes out as a metal with its U, which suits insulators: a U favours moments, and an order of charges or orbitals that would open a gap can be missed."]}, "run_times": {"this_property": ["r²SCAN single point (15 atoms, 100 k-points, spin-polarised, light settings): 16 s on 4 vCPUs (AMD EPYC).", "r²SCAN single point with exchange couplings (15 atoms, 486 k-points, spin-polarised): 7.8 min on 4 vCPUs (Intel Xeon).", "UppASD, classical Heisenberg Monte Carlo temperature scan with the model's ground state and spin waves (2 spins and 681 couplings per cell, supercells of some thousands of spins): 4.2 min on 2 vCPUs (AMD EPYC).", "Together these used 41 vCPU-minutes."]}}